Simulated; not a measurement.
{"formula": "Mg5VRh6", "space_group": "Cmmm", "property": "orbital make-up of the electronic states", "method": {"name": "r²SCAN, with Löwdin's projections of the states", "program": "our DFT code", "known_error": "In our tests on 61 crystals, our DFT code and VASP agreed within 0.05 eV on a centre and 1 point on a share nine times in ten, but another choice of orbitals often changes a share by 10 to 60% of itself, and typically moves a centre by 0.1 eV, or by 0.3 for an early metal's d and 0.7 for a metal's p."}, "notes": ["Our DFT code projects the states on free atoms' orbitals, made orthogonal by Löwdin's method, and our own script averages over energy, so counts and shares are approximate.", "A shell's centre is the mean energy of the middle 80% of its filled states, over all its element's atoms, and its marks are the means around their 10% and 90% points. Its count includes its share of the bonds, so a formally empty shell has one too.", "Energies are from the Fermi level, and states are counted down to −12 eV, or −17 for V 3d. A shell may have gaps between its marks, so its centre is a mean and needn't be a level. Weight in a distant band can pull a mark far out, and the centre too.", "Densities of states are of both spins, and are converged to about 5%, except beside narrow peaks and in dips. Those at the Fermi level are averaged over about 0.1 eV, so beside a steep edge they take in its tail.", "The rest of the states lies in shells that aren't named, such as most elements' outer s, or in no orbital, as between the atoms. Most metals' empty p shells aren't projected on, so their neighbours' counts and shares take in part of that weight."], "structure": {"cell": {"a": 4.333, "b": 12.98, "c": 6.169}, "sites": [["Mg", "2a", 0, 0, 0], ["Mg", "4i", 0, 0.3327, 0], ["Mg", "4j", 0, 0.3293, 0.5], ["V", "2d", 0, 0, 0.5], ["Rh", "4l", 0, 0.5, 0.2642], ["Rh", "8n", 0, 0.1592, 0.2571]], "relaxed_in": "r²SCAN", "starting_structure": "a calculated one from the Alexandria database"}, "values": {"filled_shells": {"V 3d": {"electrons_per_atom": 3.7, "centre_eV": -2.63, "lower_mark_eV": -4.1, "upper_mark_eV": -0.6}, "Rh 4d": {"electrons_per_atom": 8.7, "centre_eV": -2.25, "lower_mark_eV": -3.9, "upper_mark_eV": -0.9}}, "states_at_the_fermi_level_per_eV_per_atom": 0.47, "mean_states_per_eV_per_atom_in_ranges_from_the_fermi_level": {"−1.5 to 0 eV": 1.07, "−0.3 to 0 eV": 0.49, "0 to 0.3 eV": 0.4, "0 to 1.5 eV": 0.58}, "shares_at_the_fermi_level_percent": {"Rh 4d": 49, "V 3d": 19, "the rest": 32}, "states_at_the_fermi_level_per_eV_per_atom_of_its_element": {"V 3d": 1.1, "Rh 4d": 0.46}}, "ground_state": {"method": "r²SCAN", "program": "our DFT code", "energy_above_hull_meV_per_atom": 0, "magnetic_order": "none"}, "notes_on_the_results": {"notes": ["Within 1.5 eV of the Fermi level the density of states, per eV and atom and averaged over about 0.1 eV, is highest (1.74) at −1.40 eV. Within 1.5 eV of the Fermi level it is lowest (0.25) at +0.45 eV."]}, "run_times": {"this_property": ["Our DFT code, r²SCAN single point with density of states (12 atoms, 486 k-points, 2,816-point k-mesh for the density of states): 38 s on 16 vCPUs (AMD EPYC)."]}}